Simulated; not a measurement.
{"formula": "RbTl4Cl5", "space_group": "Immm", "property": "Bader charges", "method": {"name": "r²SCAN+rVV10, with Bader's analysis of the density", "program": "our DFT code", "known_error": "In our tests on over 100 crystals, our DFT code's and VASP's mean charges of an element differed by 0.01 e in the median, and by about 0.3 e at most, in perchlorates, where our DFT code's match a calculation with all the electrons."}, "notes": ["A Bader charge is not an oxidation state: in a salt it's usually smaller, and in an alloy it also counts how the atoms share the space.", "Our own script averages the atoms' charges, and gives any maximum of the density on a bond between two like atoms of a non-metal or metalloid to those atoms.", "The values leave out spin–orbit coupling.", "The remaining notes are on the crystal's structure and ground state.", "Without spin–orbit coupling, the gap in r²SCAN+rVV10 of a halide of Tl or Pb is typically about 10% too narrow.", "With spin–orbit coupling a gap in r²SCAN+rVV10 is usually too narrow, so it needn't be nearer the real one than the gap without."], "structure": {"cell": {"a": 4.528, "b": 6.393, "c": 22.6}, "sites": [["Rb", "2a", 0, 0, 0], ["Tl", "4i", 0, 0, 0.2016], ["Tl", "4i", 0, 0, 0.3995], ["Cl", "2d", 0.5, 0, 0.5], ["Cl", "4j", 0.5, 0, 0.1026], ["Cl", "4j", 0.5, 0, 0.3013]], "relaxed_in": "r²SCAN+rVV10", "starting_structure": "a calculated one from the Alexandria database"}, "values": {"mean_charges_e": {"Rb": 0.85, "Tl": 0.73, "Cl": -0.75}, "mean_basin_volumes_Å3": {"Rb": 27.9, "Tl": 32.5, "Cl": 33.8}}, "ground_state": {"method": "r²SCAN+rVV10", "program": "our DFT code", "energy_above_hull_meV_per_atom": 32, "magnetic_order": "none"}, "run_times": {"this_property": ["Our DFT code, r²SCAN+rVV10 single point with Bader charges (10 atoms, 120 k-points): 19 s on 4 vCPUs (Intel Xeon)."]}}